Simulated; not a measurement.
{"formula": "Rb2Pb2PaS6", "space_group": "C2/m", "property": "Bader charges", "method": {"name": "r²SCAN+rVV10, with Bader's analysis of the density", "program": "our DFT code", "known_error": "In our tests on over 100 crystals, our DFT code's and VASP's mean charges of an element differed by 0.01 e in the median, and by about 0.3 e at most, in perchlorates, where our DFT code's match a calculation with all the electrons."}, "notes": ["A Bader charge is not an oxidation state: in a salt it's usually smaller, and in an alloy it also counts how the atoms share the space.", "Our own script averages the atoms' charges, and gives any maximum of the density on a bond between two like atoms of a non-metal or metalloid to those atoms.", "Electrons between the atoms, as in an electride, count as an atom's unless the density has a maximum there.", "The values leave out spin–orbit coupling.", "The remaining notes are on the crystal's structure and ground state.", "Few compounds of Pa have been made, so a missing competing phase is likelier than usual."], "values": {"mean_charges_e": {"Rb": 0.83, "Pb": 1.11, "Pa": 2.34, "S": -1.04}, "mean_basin_volumes_Å3": {"Rb": 28.7, "Pb": 23.5, "Pa": 18.8, "S": 33.0}}, "structure": {"cell": {"a": 7.173, "b": 12.143, "c": 8.131, "beta": 107.76}, "sites": [["Rb", "4g", 0, 0.1766, 0], ["Pb", "4h", 0, 0.3333, 0.5], ["Pa", "2c", 0, 0, 0.5], ["S", "4i", 0.2345, 0, 0.3035], ["S", "8j", 0.223, 0.155, 0.6964]], "relaxed_in": "r²SCAN+rVV10", "starting_structure": "a calculated one from the Alexandria database"}, "ground_state": {"method": "r²SCAN+rVV10", "program": "our DFT code", "energy_above_hull_meV_per_atom": 74, "magnetic_order": "none"}, "notes_on_the_results": {"notes": ["The basins leave out 5% of the cell, where the density is under 0.001 electrons per bohr³.", "The remaining notes are on the crystal's structure and ground state.", "The ground state's Fermi level lies about 0.3 eV below a gap of about 1.5 eV, with 1 hole between them for every 11 atoms."]}, "run_times": {"this_property": ["Our DFT code, r²SCAN+rVV10 single point with Bader charges (11 atoms, 294 k-points): 28 s on 16 vCPUs (Intel Xeon)."]}}